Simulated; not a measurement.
{"formula": "ZrCoZnAl", "space_group": "F-43m", "property": "relaxed structure and formation energy", "method": {"name": "r²SCAN", "program": "dft", "known_error": "On magnetic metals in our tests, it missed measured formation enthalpies by 0.08 eV per atom and volumes by 2% on average. Its competing phases and elements may have used any of our builds. Put on one zero, their energies agreed within 0.13 meV per atom in nine of ten, but about one magnetic run in fifty ended in another state."}, "notes": ["A learned potential took the relaxation's first steps, and DFT finished it. No distortion of lower symmetry was looked for, except any that an order of spins or orbitals brings, so the crystal may be unstable against one.", "The hull is built from a list of measured and predicted phases of these elements, in the same method. Most of those were relaxed by a learned potential and then loosely by DFT, which in a few left the potential's cell as it was.", "In our tests the cohesive energies of 22 transition metals missed by 0.4 eV per atom on average, and a compound carries its elements' errors in proportion.", "The states at the Fermi level are averaged over about 0.1 eV.", "Our list of phases has no other structure of this formula, so none was compared.", "r²SCAN puts the magnetic metals Cr, Fe and Co too low in energy beside many of their compounds, so one that has been made can seem unstable, most of all where that element is among its competing phases. In our tests, the formation energies of CoSb, Co₂P, Zr₂Co, HfCo₂, FeGe, FeSi and Cr₃Si lay about 0.1 to 0.2 eV per atom above measured ones, but those of Pt's alloys with Cr or Fe (CrPt₃, FePt, FePt₃ and Fe₃Pt) lay about as far below.", "r²SCAN can give a metal moments that are too large, or that the real one lacks, and can choose the wrong order."], "caution": "Some of these results are doubtful; see the notes after them.", "structure": {"cell": {"a": 6.209}, "sites": [["Zr", "4a", 0, 0, 0], ["Co", "4c", 0.25, 0.25, 0.25], ["Zn", "4d", 0.75, 0.75, 0.75], ["Al", "4b", 0.5, 0.5, 0.5]], "relaxed_in": "r²SCAN", "before_relaxation": {"source": "a calculated one from the Open Quantum Materials Database", "space_group": "F-43m", "cell": {"a": 6.217}, "sites": [["Zr", "4a", 0, 0, 0], ["Co", "4c", 0.25, 0.25, 0.25], ["Zn", "4d", 0.75, 0.75, 0.75], ["Al", "4b", 0.5, 0.5, 0.5]]}}, "values": {"formation_energy_eV_per_atom": -0.374, "energy_above_hull_meV_per_atom": 109, "cohesive_energy_eV_per_atom": 4.24, "band_gap_eV": 0.0, "states_at_fermi_level_per_eV_per_atom": 0.19, "unenhanced_sommerfeld_coefficient_mJ_per_K2_per_mol_of_atoms": 0.44, "density_g_per_cm3": 6.73, "volume_Å3_per_atom": 14.96, "magnetic_order": "antiferromagnetic", "kind_of_order_is_decided_in_this_method": true, "net_moment_μB_per_formula_unit": 0.0, "dimensions_of_bonding": 3, "is_polar": false, "nearest_neighbours_Å": {"Co–Al": 2.69, "Zr–Co": 2.69, "Zr–Zn": 2.69}, "neighbours": {"Zr": "4 Zn at 2.69 Å, 4 Co at 2.69 Å and 6 Al at 3.10 Å", "Co": "4 Zr at 2.69 Å, 4 Al at 2.69 Å and 6 Zn at 3.10 Å", "Zn": "4 Zr at 2.69 Å, 4 Al at 2.69 Å and 6 Co at 3.10 Å", "Al": "4 Co at 2.69 Å, 4 Zn at 2.69 Å and 6 Zr at 3.10 Å"}, "lowest_mixture_of_other_formulas": [{"formula": "Co2ZrAl", "space_group": "Fm-3m", "share_of_atoms": 0.333, "formation_energy_eV_per_atom": -0.513, "structure_is_from": "the Materials Project"}, {"formula": "ZrZn2", "space_group": "Fd-3m", "share_of_atoms": 0.25, "formation_energy_eV_per_atom": -0.374, "structure_is_from": "the Materials Project"}, {"formula": "ZrZnAl", "space_group": "Imma", "share_of_atoms": 0.25, "formation_energy_eV_per_atom": -0.517, "structure_is_by_analogy": true}, {"formula": "CoAl", "space_group": "Pm-3m", "share_of_atoms": 0.167, "formation_energy_eV_per_atom": -0.537, "structure_is_from": "the Materials Project"}], "energy_above_that_mixture_meV_per_atom": 109}, "notes_on_the_results": {"notes": ["The formation energy is relative to ω-Zr (lower in r²SCAN than its usual form), ferromagnetic fcc Co (lower in r²SCAN than its usual form), hcp Zn and fcc Al.", "In its magnetic order, a distortion strains the crystal by up to 0.3% and shifts atoms by up to 0.01 Å, which is averaged out in the structure that is given.", "It has no gap, as the valence and conduction bands overlap, by at least 0.39 eV."]}, "run_times": {"relaxation_and_ground_state": ["The learned potential PET-OMat, first guess at the structure, which DFT may not use (4 atoms): 11 s on 4 vCPUs (AMD EPYC).", "r²SCAN single point, 7 runs: from 4 s (4 atoms, 8×8×8 k-mesh, light settings) to 26 s (16 atoms, 128 k-points, spin-polarised, light settings) on 4 vCPUs (Intel Xeon), summing to 83 s.", "r²SCAN single point (8 atoms, 864 k-points, spin-polarised): 15 s on 16 vCPUs (AMD EPYC).", "r²SCAN relaxation (4 atoms, 9×9×9 k-mesh, spin-polarised, 5 steps): 13 s on 4 vCPUs (Intel Xeon).", "r²SCAN relaxation, 2 runs (spin-polarised): 9 s (8 atoms, 392 k-points, 5 steps) and 11 s (4 atoms, 15×15×15 k-mesh, 4 steps) on 16 vCPUs (AMD EPYC).", "r²SCAN single point with band energies, 4 runs (8 atoms, 864 k-points, spin-polarised): from 10 s (bands at 11 k-points) to 41 s (bands at 665 k-points) on 16 vCPUs, summing to 81 s.", "Together these used 38 vCPU-minutes."]}}